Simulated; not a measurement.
{"formula": "CoTiO3", "space_group": "R-3", "property": "the optical frequencies, with the atoms that move in each", "method": {"name": "lattice dynamics at Γ, starting from the crystal as relaxed in BEEF-vdW", "program": "VASP 6.6.1", "run_in": "BEEF-vdW", "as_run": ["VASP calculated the vibrations at Γ from displacements in BEEF-vdW, for the relaxed crystal, in its magnetic order."], "in_general": "The harmonic frequencies at the zone centre of the primitive cell are calculated in the ground state's own method and magnetic order, for a metal or an insulator. They leave out the longitudinal shift, anharmonicity and the rest of the zone, so they can't show that a crystal is stable. Against 15 or more crystals' measurements, r²SCAN's and HSE06's highest frequency was typically 2 or 3% off, more if soft. Our DFT code gives the force constants, or VASP the forces on displaced atoms, from which our own scripts take them. The scripts impose the crystal's symmetry and the acoustic sum rule, and find the modes."}, "notes": ["VASP calculated the vibrations at Γ from displacements in BEEF-vdW, for the relaxed crystal, in its magnetic order."], "structure": {"cell": {"a": 5.102, "c": 14.072}, "sites": [["Co", "6c", 0, 0, 0.1449], ["Ti", "6c", 0, 0, 0.3559], ["O", "18f", 0.017, 0.368, 0.9207]], "relaxed_in": "BEEF-vdW", "starting_structure": "a measured one from the Crystallography Open Database"}, "values": {"lowest_optical_vibration_at_Γ_in_cm⁻¹": 142, "highest_vibration_at_Γ_without_the_longitudinal_shift_in_cm⁻¹": 637}, "notes_on_the_results": {"notes": ["Optical vibrations at Γ run from 142 to 637 cm⁻¹, and number 27. The lowest one's kinetic energy is 92% Co, and the highest one's 99% O. In a polar crystal these are the transverse frequencies.", "Each element's frequency in cm⁻¹, if one of its atoms moved in every primitive cell, all in step, with the other atoms held, as a root mean square over sites and directions: Co 187, Ti 310 and O 414. The root mean square of all the frequencies at Γ, with the three acoustic ones as zero, is 359 cm⁻¹."]}, "run_times": {"this_calculation": ["VASP, BEEF-vdW forces in one displaced cell for Γ phonons, 10 runs (20 atoms, 242 k-points, spin-polarised): 28 to 55 min each on 16 vCPUs, summing to 7.0 h."]}}